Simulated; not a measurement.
{"formula": "RbKGeBr4", "space_group": "I4mm", "property": "band gap", "method": {"name": "HSE06, without phonons or spin–orbit coupling, but for the values that name the coupling", "program": "dft", "known_error": "In our tests on 31 oxides and halides of Zn, Cd, Ga, In, Ge, Sn or Sb, HSE06's gap was nearly always narrower than the measured one, by 0.55 eV on average."}, "notes": ["Coordinates of k are in the reciprocal axes of the conventional cell."], "structure": {"cell": {"a": 5.393, "c": 16.802}, "sites": [["Rb", "2a", 0, 0, 0], ["K", "2a", 0, 0, 0.2775], ["Ge", "2a", 0, 0, 0.6407], ["Br", "2a", 0, 0, 0.4701], ["Br", "2a", 0, 0, 0.8025], ["Br", "4b", 0, 0.5, 0.1418]], "relaxed_in": "r²SCAN+rVV10", "starting_structure": "a calculated one from the Alexandria database"}, "values": {"band_gap_eV": 1.54, "gap_type": "direct", "valence_top_at": "zone-boundary point k = (0.5, 0.5, 0)", "conduction_bottom_at": "zone-boundary point k = (0.5, 0.5, 0)", "least_direct_gap_eV": 1.54, "band_gap_with_spin_orbit_eV": 1.47}, "ground_state": {"method": "r²SCAN+rVV10", "program": "dft", "energy_above_hull_meV_per_atom": 46, "band_gap_eV": 1.18, "magnetic_order": "none"}, "notes_on_the_results": {"notes": ["The gap with spin–orbit coupling is HSE06's, less the 0.07 eV that the coupling takes from the gap in r²SCAN on this structure."]}, "run_times": {"this_property": ["HSE06 single point with band energies (7 atoms, 75 k-points, bands at 2 k-points): 21 s on 16 vCPUs (Intel Xeon).", "r²SCAN single point, 2 runs (7 atoms): 7 s (36 k-points) and 9 s (147 k-points) on 4 vCPUs (Intel Xeon).", "r²SCAN single point with band energies, 4 runs (7 atoms, 36 k-points): from 8 s (bands at 7 k-points) to 17 s (bands at 51 k-points) on 4 vCPUs (Intel Xeon), summing to 47 s.", "r²SCAN+SOC single point with band energies (7 atoms, 36 k-points, with a search for the band edges over many further k-points): 8 s on 16 vCPUs (AMD EPYC).", "Together these used 12 vCPU-minutes.", "Of these, the runs added for a study of the band edges with spin–orbit coupling (methods run: r²SCAN, r²SCAN+SOC) used 6.3 vCPU-minutes.", "A calculation may also rest on runs that weren't added for it."]}}